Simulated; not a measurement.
{"formula": "K2Ni2US4", "space_group": "C2/m", "property": "magnetic ground state among collinear orders", "method": {"name": "r²SCAN", "program": "dft", "known_error": "On compounds of Ce, Yb and the actinides in our tests, it told rightly whether a magnet has a net moment or is an antiferromagnet in 29 of 41, and gave moments to 30 of 43 that have no magnetic order. Its competing phases and elements may have used any of our builds. Put on one zero, their energies agreed within 0.13 meV per atom in nine of ten, but about one magnetic run in fifty ended in another state."}, "notes": ["The moments are spins alone, and a site's is that within a sphere whose radius is about 0.4 of its atom's shortest bond.", "A label such as S1 counts that element's sites, in the structure's order.", "The values with spin–orbit coupling rest on a further run, with no atom moved and the spins started along c. All the others leave it out. A small change in an actinide's spin doesn't show that the coupling matters little.", "The polarisation is averaged over about 0.1 eV, and is negative since it favours the spin of the negative moments.", "A partly filled 5f shell has several states in r²SCAN, and a calculation can end in one that is up to 0.1 eV per atom above the lowest, with another gap and another ranking of the magnetic orders. In our tests, r²SCAN's volumes for metals with moments on uranium ran from 4% too small to 7% too large.", "The moments on uranium are the spins alone, without the orbital moment, which opposes the spin and is usually as large or larger. The real moments on uranium, and their order, may be quite different, and in many such metals they vanish.", "r²SCAN can give a metal moments that are too large, or that the real one lacks, and can choose the wrong order."], "caution": "Some of these results are doubtful; see the notes after them.", "values": {"magnetic_order": "ferrimagnetic", "kind_of_order_is_decided_in_this_method": false, "net_moment_μB_per_formula_unit": 0.0, "site_moments_μB": {"Ni": 0.8, "U": -1.68, "S1": 0.12, "S2": 0.06}, "spin_polarisation_at_fermi_level_percent": -96, "whole_band_gap_of_the_insulating_spin_eV": 1.26, "with_spin_orbit": {"sizes_of_spin_moments_μB": {"Ni": 0.76, "U": 1.5}, "net_spin_moment_μB_per_formula_unit": 0.09}, "without_it_on_the_same_k_points": {"sizes_of_spin_moments_μB": {"Ni": 0.8, "U": 1.68}, "net_spin_moment_μB_per_formula_unit": 0.0}, "list_of_orders": [{"order": "the ground state's order (spins opposed in none of the Ni–Ni pairs at 2.65 Å, all of the Ni–U pairs at 3.21 Å, all at 7.34 Å and all at 7.47 Å)", "energy_meV_per_magnetic_atom": 0}, {"order": "spins opposed in none of the Ni–Ni pairs at 2.65 Å, all of the Ni–U pairs at 3.21 Å, none at 7.34 Å and none at 7.47 Å", "energy_meV_per_magnetic_atom": 0.2}, {"order": "spins opposed in half of the Ni–Ni pairs at 2.65 Å, half of the Ni–U pairs at 3.21 Å, half at 7.34 Å and all at 7.47 Å (0.4 μB on Ni)", "energy_meV_per_magnetic_atom": 16.5}, {"order": "spins opposed in all of the Ni–Ni pairs at 2.65 Å, all of the Ni–U pairs at 3.21 Å, all at 7.34 Å and none at 7.47 Å (0.5 μB on Ni)", "energy_meV_per_magnetic_atom": 21}]}, "structure": {"cell": {"a": 13.983, "b": 3.83, "c": 7.601, "beta": 109.59}, "sites": [["K", "4i", 0.1359, 0, 0.5603], ["Ni", "4i", 0.3174, 0, 0.0105], ["U", "2a", 0, 0, 0], ["S", "4i", 0.2015, 0, 0.1656], ["S", "4i", 0.4758, 0, 0.2328]], "relaxed_in": "r²SCAN", "starting_structure": "a calculated one from the Alexandria database"}, "ground_state": {"method": "r²SCAN", "program": "dft", "energy_above_hull_meV_per_atom": 38}, "notes_on_the_results": {"notes": ["Another order lies about as low in the rougher runs, and the net moment is small, so the kind of order isn't decided.", "By their coarse meshes of k-points, the list's energies can be several meV off.", "Spins are parallel out to 2.65 Å, and opposed in all of the Ni–U pairs at 3.21 Å and in none of the Ni–Ni pairs at 3.83 Å.", "This is the lowest state found from 17 collinear starts. The list's distances and energies, per Ni or U atom, are from rougher runs with fewer k-points, on the structure relaxed from parallel spins. Some spins of a parallel start turned over by themselves, so there is no relaxed parallel state to compare with. The list leaves out further states, from +17.1 up.", "It is a half-metal, with its gap in the spin of the positive moments. DFT can miss strong correlation in the 5f bands of uranium, so the real states at the Fermi level may be quite different."]}}